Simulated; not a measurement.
{"formula": "Ag2SnTeS2", "space_group": "Imm2", "property": "infrared spectrum", "method": {"name": "r²SCAN+rVV10, from the harmonic vibrations at Γ and the Born charges, with the response to a field in r²SCAN", "program": "dft", "known_error": "In our tests of r²SCAN on 200 measured infrared and Raman lines of 41 crystals, half of the frequencies were within 1.6% and nine in ten within 7%, soft ones worst, but no intensity was compared with a measurement."}, "notes": ["By symmetry, the optical modes are 2A2, seen in Raman spectra alone; and 5A1 + 3B1 + 5B2, seen in both Raman and infrared spectra.", "Only a few kinds of bond are examined in naming a mode's motion, so it may also stretch others.", "The lines are at their harmonic, transverse frequencies. Stability away from Γ wasn't calculated. Intensities are areas, averaged over directions and for a mole of the formula as it's written. A relative one has the largest as 100, and is null where symmetry forbids the line. Brackets give the direction of the field that is absorbed. Only the main shares of the kinetic energy are given.", "The values leave out spin–orbit coupling.", "The remaining notes are on the crystal's structure and ground state.", "r²SCAN+rVV10 puts Cu's and Ag's filled d levels too high, so such a compound's gap is typically 0.6 to 1.1 eV too narrow, and can close."], "values": {"infrared_active_lines": 13, "strongest_line_cm-1": 351, "its_intensity_km_per_mol": 311, "total_intensity_km_per_mol": 1141, "highest_polar_longitudinal_frequency_cm-1": 368, "lines": [{"frequency_cm-1": 23, "symmetry": "A2", "relative_intensity": null, "raman_active": true, "kinetic_energy": "Ag 86%"}, {"frequency_cm-1": 39, "symmetry": "B2 (∥ b)", "relative_intensity": 2, "raman_active": true, "kinetic_energy": "Ag 64%, Sn 22%"}, {"frequency_cm-1": 46, "symmetry": "B1 (∥ a)", "relative_intensity": 0, "raman_active": true, "kinetic_energy": "Ag 42%, Sn 27%, Te 26%"}, {"frequency_cm-1": 55, "symmetry": "A1 (∥ c)", "relative_intensity": 0, "raman_active": true, "kinetic_energy": "Ag 86%"}, {"frequency_cm-1": 82, "symmetry": "A1 (∥ c)", "relative_intensity": 3, "raman_active": true, "kinetic_energy": "Ag 61%, Te 20%, Sn 17%"}, {"frequency_cm-1": 97, "symmetry": "B2 (∥ b)", "relative_intensity": 5, "raman_active": true, "kinetic_energy": "Ag 52%, Te 42%"}, {"frequency_cm-1": 122, "symmetry": "B2 (∥ b)", "relative_intensity": 0, "raman_active": true, "kinetic_energy": "Ag 39%, Te 28%, Sn 27%"}, {"frequency_cm-1": 159, "symmetry": "B1 (∥ a)", "relative_intensity": 62, "raman_active": true, "kinetic_energy": "Sn 51%, Te 48%"}, {"frequency_cm-1": 173, "symmetry": "A1 (∥ c)", "relative_intensity": 5, "raman_active": true, "kinetic_energy": "Te 49%, Sn 44%"}, {"frequency_cm-1": 212, "symmetry": "B2 (∥ b)", "relative_intensity": 25, "raman_active": true, "kinetic_energy": "S 94%", "motion": "stretches Ag–S"}, {"frequency_cm-1": 212, "symmetry": "B1 (∥ a)", "relative_intensity": 51, "raman_active": true, "kinetic_energy": "S 82%, Ag 17%", "motion": "stretches Ag–S"}, {"frequency_cm-1": 222, "symmetry": "A1 (∥ c)", "relative_intensity": 65, "raman_active": true, "kinetic_energy": "S 85%", "motion": "stretches Ag–S"}, {"frequency_cm-1": 236, "symmetry": "A2", "relative_intensity": null, "raman_active": true, "kinetic_energy": "S 86%", "motion": "stretches Ag–S"}, {"frequency_cm-1": 337, "symmetry": "A1 (∥ c)", "relative_intensity": 47, "raman_active": true, "kinetic_energy": "S 88%", "motion": "stretches Sn–S"}, {"frequency_cm-1": 351, "symmetry": "B2 (∥ b)", "relative_intensity": 100, "raman_active": true, "kinetic_energy": "S 77%, Sn 23%", "motion": "stretches Sn–S"}]}, "structure": {"cell": {"a": 4.295, "b": 12.346, "c": 6.053}, "sites": [["Ag", "4d", 0, 0.3155, 0], ["Sn", "2a", 0, 0, 0.0825], ["Te", "2b", 0, 0.5, 0.284], ["S", "4d", 0, 0.1661, 0.286]], "relaxed_in": "r²SCAN+rVV10", "starting_structure": "a calculated one, made by putting other elements into a structure from the Materials Project or the Crystallography Open Database and relaxing it with the learned potential PET-OMat"}, "ground_state": {"method": "r²SCAN+rVV10", "program": "dft", "energy_above_hull_meV_per_atom": 67, "magnetic_order": "none"}, "notes_on_the_results": {"notes": ["The Born charges, as means over directions and each element's atoms, are 1.18 for Ag, 3.06 for Sn, −1.43 for Te and −2.00 for S. A line's dipole needn't follow from the mean Born charges, since their principal values run from −2.75 to −0.52 for Te and from −2.61 to −1.64 for S."]}, "run_times": {"this_property": ["r²SCAN+rVV10 finite-difference Γ-point phonons with their ground state (6 atoms, 243 k-points): 58 s on 16 vCPUs (AMD EPYC).", "r²SCAN DFPT permittivity and Born charges with their ground state (6 atoms, 243 k-points, further k-points of its own for the field's response): 52 s on 16 vCPUs (AMD EPYC).", "Together these used 29 vCPU-minutes."]}}